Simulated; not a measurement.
{"formula": "C3H9Al3NO14P3", "space_group": "Cc", "property": "Bader charges", "method": {"name": "r²SCAN+rVV10, with Bader's analysis of the density", "program": "our DFT code", "known_error": "In our tests on over 100 crystals, our DFT code's and VASP's mean charges of an element differed by 0.01 e in the median, and by about 0.3 e at most, in perchlorates, where our DFT code's match a calculation with all the electrons."}, "notes": ["Sites are numbered by element in the order of the structure's list, and are given only where an element's atoms differ by 0.05 e or more.", "A Bader charge is not an oxidation state: in a salt it's usually smaller, and in an alloy it also counts how the atoms share the space.", "Our own script averages the atoms' charges, and gives any maximum of the density on a bond between two like atoms of a non-metal or metalloid to those atoms.", "The remaining notes are on the crystal's structure and ground state.", "The gap in r²SCAN+rVV10 is typically 20 to 30% too narrow, by our tests."], "structure": {"cell": {"a": 12.875, "b": 12.449, "c": 8.555, "beta": 95.66}, "sites": [["N", "4a", 0.0021, 0.2458, -0.0043], ["H", "4a", 0.0227, 0.1132, 0.851], ["H", "4a", 0.0242, 0.2403, 0.7571], ["H", "4a", 0.0706, 0.4493, 0.7409], ["H", "4a", 0.1333, 0.2001, 0.8862], ["H", "4a", 0.1448, 0.2787, 0.1116], ["H", "4a", 0.3555, 0.3282, 0.478], ["H", "4a", 0.3632, 0.2042, 0.5807], ["H", "4a", 0.3622, 0.208, 0.371], ["H", "4a", 0.4683, 0.0299, 0.3236], ["Al", "4a", 0.1001, 0.3912, 0.4175], ["Al", "4a", 0.2339, 0.0226, 0.2135], ["Al", "4a", 0.367, 0.3661, 0.9121], ["C", "4a", 0.0486, 0.1966, 0.8654], ["C", "4a", 0.0606, 0.2871, 0.1154], ["C", "4a", 0.3889, 0.2478, 0.4815], ["P", "4a", 0.1149, 0.1398, 0.4662], ["P", "4a", 0.2512, 0.4836, 0.1788], ["P", "4a", 0.3608, 0.1259, 0.9602], ["O", "4a", -0.0017, 0.1223, 0.4768], ["O", "4a", 0.0238, 0.3334, 0.2285], ["O", "4a", 0.044, 0.468, 0.8419], ["O", "4a", 0.1453, 0.2562, 0.4781], ["O", "4a", 0.1422, 0.0906, 0.3101], ["O", "4a", 0.1589, 0.4517, 0.6031], ["O", "4a", 0.1747, 0.0786, 0.6017], ["O", "4a", 0.216, 0.4178, 0.3132], ["O", "4a", 0.2951, 0.1148, 0.1002], ["O", "4a", 0.2936, 0.4082, 0.059], ["O", "4a", 0.3407, 0.4405, 0.741], ["O", "4a", 0.3302, 0.2319, 0.8771], ["O", "4a", 0.3329, 0.0318, 0.8452], ["O", "4a", 0.4755, 0.1207, 0.0164]], "relaxed_in": "r²SCAN+rVV10", "starting_structure": "a calculated one from the Materials Project"}, "values": {"mean_charges_e": {"N": -1.32, "H": 0.2, "Al": 2.61, "C": 0.72, "P": 3.93, "O": -1.59}, "charges_of_unlike_sites_e": {"H1": 0.06, "H2": 0.07, "H3": 0.65, "H4": 0.06, "H5": 0.12, "H6": 0.09, "H7": 0.09, "H8": 0.04, "H9": 0.62, "C1": 0.33, "C2": 1.5, "C3": 0.31, "O1": -1.64, "O2": -1.35, "O3": -1.31, "O4": -1.61, "O5": -1.65, "O6": -1.61, "O7": -1.65, "O8": -1.62, "O9": -1.65, "O10": -1.65, "O11": -1.64, "O12": -1.63, "O13": -1.64, "O14": -1.61}, "mean_basin_volumes_Å3": {"N": 11.6, "H": 5.3, "Al": 3.4, "C": 8.4, "P": 2.6, "O": 16.8}}, "ground_state": {"method": "r²SCAN+rVV10", "program": "our DFT code", "energy_above_hull_meV_per_atom": 67, "magnetic_order": "none"}, "run_times": {"this_property": ["Our DFT code, r²SCAN+rVV10 single point with Bader charges (66 atoms, 60 k-points): 64 s on 16 vCPUs (AMD EPYC)."]}}